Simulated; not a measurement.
{"molecule": "ZrF(NMe2)", "what": "How (dimethylamido)fluorozirconium ionises, takes up an electron and breaks into ions, in the gas", "formula": "C2H6FNZr", "ligands": {"NMe2": "dimethylamido"}, "about": "Each species is calculated as one molecule in vacuum, in its lowest form found. Molecules are chosen to fill series, and some have never been made.", "series": ["The ions of MF(NMe2), in the gas", "The ions of Zr(NMe2)X, in the gas", "The ions of ZrFX, in the gas", "The ions of ZrFₙ(NMe2), in the gas", "The ions of ZrF₂₋ₙ(NMe2)ₙ, in the gas", "The ions of ZrF(NMe2)ₙ, in the gas", "Ions by the loss of F from MF(NMe2), in the gas", "Ions by the loss of X from Zr(NMe2)X, in the gas", "Ions by the loss of F from ZrFX, in the gas", "Ions by the loss of F from ZrFₙ(NMe2), in the gas", "Ions by the loss of F from ZrF(NMe2)ₙ, in the gas", "Ions by the loss of NMe2 from MF(NMe2), in the gas", "Ions by the loss of NMe2 from Zr(NMe2)X, in the gas", "Ions by the loss of X from ZrFX, in the gas", "Ions by the loss of NMe2 from ZrFₙ(NMe2), in the gas"], "method": {"program": "PySCF 2.15.1, with density fitting. Our own code converges most of its orbitals, by direct minimisation, moves the atoms, and does some of its sums in a faster order.", "structures": "Relaxed in ωB97X-D3(BJ) and def2-TZVP (def2-SVP on C and H past 12 atoms), with core potentials beyond Kr, and with diffuse s and p functions for an anion. Differences of its forces gave the harmonic vibrations. Hirshfeld's charges and spins rest on spherical, spin-restricted Hartree–Fock atoms in their ground configurations, with fractional fillings.", "search": "A neutral's shapes, conformers and spins were searched with the learned potential OrbMol-v2, and then with DFT. Each ion was relaxed in its likely spins, first in def2-SVP, from the neutral's structure, from forms that the potential proposed and, with up to 8 atoms, from stretched and bent ones. NMe2⁺ also started with a hydrogen moved on to the radical's N, O or S. An ion is given in the lowest form that any start reached, even if its bonds changed. Other isomers weren't searched for, and may lie lower.", "energies": "Differences of single points on those structures, with all electrons and scalar relativity (X2C), in x2c-TZVPPall with diffuse s, p and d functions (on H, x2c-TZVPall with a diffuse s). Each electronic state is the lowest found in ωB97X-D3(BJ), and the other methods start from it. Open shells are unrestricted, and so is a singlet where that was found to lower it. The main method is ωB97M-V, whose VV10 term is added after convergence, and B2GP-PLYP is a double hybrid. Each species has the spin that is lowest in ωB97M-V, unless all three other functionals put another lower. PBE0, and r²SCAN more so, tend to spread a hole or an extra electron too widely, which makes such ions too stable. An anion counts only if it holds its electron, in ωB97M-V and at its own structure, since the energy of one that doesn't depends on the basis.", "CCSD(T)": "On BHandHLYP's determinant of the same state, in x2c-QZVPPall with diffuse s to f functions (on H, x2c-TZVPPall with diffuse s and p). The empty orbitals are cut to the natural ones with fillings over about 10⁻⁴, and MP2 adds the rest. The valence is correlated, with the outer core of groups 1 to 12 and the filled d shell of groups 13 and 14. It isn't extrapolated to a complete basis.", "shared_terms": "Every method's value includes the same spin–orbit shift, from two-component X2C with Boettger's screening, in a split-valence basis, with 30% exact and 70% non-collinear Slater exchange, whose spin part is scaled where a transition metal's spin would otherwise change. In tests that scaling itself lowered a state by up to 0.14 eV (2% of an ionisation energy), and which states had it isn't recorded. The shift can also miss much of a degenerate level's lowering, which matters most in small radicals of heavy metals. Adiabatic values and thresholds are for 0 K, with the same unscaled zero-point energies. Vertical ones have none. An affinity is positive where the anion lies below the neutral.", "neutrals_whose_search_was_refined_in_PBE0-D3(BJ)_in_dft": ["Zr(NMe2)", "ZrF", "NMe2"]}, "checks_against_measurements": ["On 24 measured vertical ionisation energies of transition metals' compounds (d⁰ and d¹⁰ halides and oxides, metallocenes and two carbonyls), ωB97M-V is off by a mean of 0.22 eV (2.3%), which passes the limit of 5% that was set beforehand, as do its trends. It had no case like this one, so this counts as unchecked.", "On 23 measured adiabatic ionisation energies of transition metals' compounds (small oxides, carbonyls, Cp compounds and three monofluorides), ωB97M-V is off by a mean of 0.22 eV (2.9%), which passes the limit of 5% that was set beforehand, as do its trends. It had no case like this one, so this counts as unchecked.", "On 36 measured adiabatic electron affinities of transition metals' compounds (mostly oxides and carbonyls, with only two halides), ωB97M-V is off by a mean of 0.20 eV (9.8%), which passes the limit of 12% that was set beforehand, as do its trends. It had no case like this one, so this counts as unchecked.", "On 14 measured vertical detachment energies (two thirds of them of metal halides' closed-shell anions), ωB97M-V is off by a mean of 0.13 eV (2.7%), but that is too few to judge. It gave no value for 1 more. Its mean signed error is -2.0%, and its largest is 0.22 eV. Its differences between related molecules are 17% off, and 5 of the 5 that are clearly not zero have the right sign. The other methods' mean errors are PBE0-D3(BJ) 11.1% on 14, r²SCAN-D4 15.0% on 14, B2GP-PLYP-D3(BJ) 5.4% on 14, CCSD(T) 1.2% on 14.", "On 16 measured thresholds of dissociative ionisation (of halomethanes, three hydrides and three carbonyls), ωB97M-V is off by a mean of 0.25 eV (2.1%), which passes the limit of 3% that was set beforehand, as do its trends. It had no case like this one, so this counts as unchecked.", "Vertical affinities and the other thresholds have no check of their own."], "check_of_the_search": "120 of these molecules, of up to 25 atoms, were drawn at random and calculated again from other starts, with twice the search. Of 63 main-group ones, 59 kept their ionisation energies and adiabatic affinity within 0.05 eV (about 0.5% of an ionisation energy), and in 1 a value changed by over 0.2 eV or only one search found the ion. Of 57 with a transition metal, 54 kept their ionisation energies and adiabatic affinity within 0.05 eV (about 0.5% of an ionisation energy), and in none a value changed by over 0.2 eV or only one search found the ion.", "check_in_a_second_code": "Psi4 1.11 repeated ωB97M-V's single points for 56 small molecules drawn at random, from its own first guess and with no search for the electronic state. Of 99 adiabatic ionisation energies and affinities, 88 agree within 0.02 eV (about 0.2% of an ionisation energy, or 1% of an affinity), and 9 differ by over 0.1 eV. In 8 of those Psi4's total energies are the higher, as they would be if it stopped in a higher state. The median difference is 0.3 meV. ", "doubts": ["Some of these results are doubtful; see the notes after them."], "ionisation": {"vertical_ionisation_energy": {"eV": {"ωB97M-V": 6.21, "PBE0-D3(BJ)": 6.35, "r²SCAN-D4": 6.36, "B2GP-PLYP-D3(BJ)": 6.29, "CCSD(T)": 6.36}, "agreement": "They agree on its sign, and span 0.15 eV (2% of ωB97M-V's).", "of_which_eV": {"spin–orbit": 0.01}}, "adiabatic_ionisation_energy": {"eV": {"ωB97M-V": 6.0, "PBE0-D3(BJ)": 6.08, "r²SCAN-D4": 6.05, "B2GP-PLYP-D3(BJ)": 6.01, "CCSD(T)": 6.04}, "agreement": "They agree on its sign, and span 0.08 eV (1% of ωB97M-V's).", "of_which_eV": {"zero-point": 0.01, "spin–orbit": 0.01}}, "the_ion's_relaxation_from_the_neutral's_structure_in_ωB97M-V_eV": -0.22, "the_orbital_that_is_emptied_in_ωB97M-V": {"percent_on": {"Zr 5s": 59, "Zr 4d": 31, "beyond the free atoms' filled and partly filled shells": 8}, "rms_radius_Å": 1.9, "without_that_electron_it_is_a": "doublet"}}, "attachment": {"vertical_electron_affinity": {"eV": {"ωB97M-V": 0.67, "PBE0-D3(BJ)": 0.52, "r²SCAN-D4": 0.49, "B2GP-PLYP-D3(BJ)": 0.6, "CCSD(T)": 0.78}, "agreement": "They agree on its sign, and span 0.29 eV (43% of ωB97M-V's).", "of_which_eV": {"spin–orbit": 0.0}}, "adiabatic_electron_affinity": {"eV": {"ωB97M-V": 0.77, "PBE0-D3(BJ)": 0.58, "r²SCAN-D4": 0.56, "B2GP-PLYP-D3(BJ)": 0.7, "CCSD(T)": 0.86}, "agreement": "They agree on its sign, and span 0.30 eV (39% of ωB97M-V's).", "of_which_eV": {"zero-point": 0.04, "spin–orbit": 0.01}}, "anion's_vertical_detachment_energy": {"eV": {"ωB97M-V": 0.79, "PBE0-D3(BJ)": 0.62, "r²SCAN-D4": 0.59, "B2GP-PLYP-D3(BJ)": 0.72, "CCSD(T)": 0.89}, "agreement": "They agree on its sign, and span 0.30 eV (38% of ωB97M-V's).", "of_which_eV": {"spin–orbit": 0.01}}, "the_ion's_relaxation_from_the_neutral's_structure_in_ωB97M-V_eV": -0.06, "the_extra_electron's_orbital_in_the_relaxed_anion_in_ωB97M-V": {"percent_on": {"Zr 5s": 67, "Zr 4d": 21, "beyond the free atoms' filled and partly filled shells": 10}, "rms_radius_Å": 2.6, "without_that_electron_it_is_a": "triplet"}}, "breaking": {"a_threshold_is": "The least energy that an electron has to bring, for two parts at rest in their lowest forms. An ion can appear later than that, since no barrier or rate of breaking is calculated, and attachment happens only at the molecule's resonances, which aren't calculated either. A negative threshold means that the step gives out energy. To break a bond into neutrals or an ion pair, an electron usually has to excite the molecule first, which can take several eV more than the energy given. Only the breaks that are listed were calculated, and another, such as one within a ligand or the loss of H2 or HX, may need less.", "breaks": [{"parts": [{"species": "Zr(NMe2)", "name": "(dimethylamido)zirconium", "spins": {"Zr(NMe2)": "doublet", "Zr(NMe2)⁺": "triplet", "Zr(NMe2)⁻": "triplet"}, "in_ωB97M-V_eV": {"adiabatic ionisation energy, to Zr(NMe2)⁺ (rearranged)": 5.74, "adiabatic electron affinity": 0.42}, "notes": ["Zr(NMe2)⁺ has 1 new Zr–C contact at a bonding distance (2.59 Å) and 1 new Zr–H contact at a bonding distance (2.32 Å).", "In the search's def2-SVP, the lowest form with the neutral's bonds is a singlet 0.3 eV higher, which may not be a minimum."]}, {"species": "F", "name": "fluorine atom", "spins": {"F": "doublet", "F⁺": "triplet", "F⁻": "singlet"}, "in_ωB97M-V_eV": {"adiabatic ionisation energy": 17.43, "adiabatic electron affinity": 3.34}}], "thresholds": [{"bond dissociation energy at 0 K": "ZrF(NMe2) → Zr(NMe2) + F", "eV": {"ωB97M-V": 6.6, "PBE0-D3(BJ)": 6.76, "r²SCAN-D4": 6.93, "B2GP-PLYP-D3(BJ)": 6.68, "CCSD(T)": 6.55}, "agreement": "They agree on its sign, and span 0.38 eV (6% of ωB97M-V's).", "of_which_eV": {"zero-point": -0.05, "spin–orbit": -0.02}}, {"dissociative ionisation": "e⁻ + ZrF(NMe2) → Zr(NMe2)⁺ (rearranged) + F + 2 e⁻", "eV": {"ωB97M-V": 12.34, "PBE0-D3(BJ)": 12.26, "r²SCAN-D4": 12.41, "B2GP-PLYP-D3(BJ)": 12.33, "CCSD(T)": 12.42}, "agreement": "They agree on its sign, and span 0.16 eV (1% of ωB97M-V's).", "of_which_eV": {"zero-point": -0.04, "spin–orbit": 0.0}, "dissociation_energy_of_ZrF(NMe2)⁺_into_these_in_ωB97M-V_eV": 6.34}, {"dissociative ionisation": "e⁻ + ZrF(NMe2) → Zr(NMe2) + F⁺ + 2 e⁻", "eV": {"ωB97M-V": 24.03, "PBE0-D3(BJ)": 24.19, "r²SCAN-D4": 24.45, "B2GP-PLYP-D3(BJ)": 24.04, "CCSD(T)": 23.87}, "agreement": "They agree on its sign, and span 0.58 eV (2% of ωB97M-V's).", "of_which_eV": {"zero-point": -0.05, "spin–orbit": -0.02}, "dissociation_energy_of_ZrF(NMe2)⁺_into_these_in_ωB97M-V_eV": 18.03}, {"dissociative attachment": "e⁻ + ZrF(NMe2) → Zr(NMe2)⁻ + F", "eV": {"ωB97M-V": 6.18, "PBE0-D3(BJ)": 6.19, "r²SCAN-D4": 6.34, "B2GP-PLYP-D3(BJ)": 6.34, "CCSD(T)": 6.13}, "agreement": "They agree on its sign, and span 0.21 eV (3% of ωB97M-V's).", "of_which_eV": {"zero-point": -0.09, "spin–orbit": 0.0}, "dissociation_energy_of_ZrF(NMe2)⁻_into_these_in_ωB97M-V_eV": 6.95}, {"dissociative attachment": "e⁻ + ZrF(NMe2) → Zr(NMe2) + F⁻", "eV": {"ωB97M-V": 3.27, "PBE0-D3(BJ)": 3.54, "r²SCAN-D4": 3.64, "B2GP-PLYP-D3(BJ)": 3.32, "CCSD(T)": 3.2}, "agreement": "They agree on its sign, and span 0.44 eV (13% of ωB97M-V's).", "of_which_eV": {"zero-point": -0.05, "spin–orbit": -0.02}, "dissociation_energy_of_ZrF(NMe2)⁻_into_these_in_ωB97M-V_eV": 4.04}, {"ion pair": "e⁻ + ZrF(NMe2) → Zr(NMe2)⁺ (rearranged) + F⁻ + e⁻", "eV": {"ωB97M-V": 9.01, "PBE0-D3(BJ)": 9.04, "r²SCAN-D4": 9.12, "B2GP-PLYP-D3(BJ)": 8.97, "CCSD(T)": 9.08}, "agreement": "They agree on its sign, and span 0.15 eV (2% of ωB97M-V's).", "of_which_eV": {"zero-point": -0.04, "spin–orbit": 0.0}}]}, {"parts": [{"species": "ZrF", "name": "zirconium monofluoride", "spins": {"ZrF": "doublet", "ZrF⁺": "triplet", "ZrF⁻": "triplet"}, "in_ωB97M-V_eV": {"adiabatic ionisation energy": 6.77, "adiabatic electron affinity": 0.78}}, {"species": "NMe2", "name": "dimethylaminyl radical", "spins": {"NMe2": "doublet", "NMe2⁺": "singlet", "NMe2⁻": "singlet"}, "in_ωB97M-V_eV": {"adiabatic ionisation energy, to NMe2⁺ (rearranged)": 5.76, "adiabatic electron affinity": 0.47}, "notes": ["NMe2⁺ has 1 stretched or broken C–H bond (1.97 Å) and 1 new N–H contact at a bonding distance (1.02 Å).", "In the search's def2-SVP, the lowest form with the neutral's bonds is a triplet 3.2 eV higher, which may not be a minimum."]}], "thresholds": [{"bond dissociation energy at 0 K": "ZrF(NMe2) → ZrF + NMe2", "eV": {"ωB97M-V": 3.67, "PBE0-D3(BJ)": 3.99, "r²SCAN-D4": 3.85, "B2GP-PLYP-D3(BJ)": 3.91, "CCSD(T)": 3.74}, "agreement": "They agree on its sign, and span 0.32 eV (9% of ωB97M-V's).", "of_which_eV": {"zero-point": -0.11, "spin–orbit": -0.03}}, {"dissociative ionisation": "e⁻ + ZrF(NMe2) → ZrF⁺ + NMe2 + 2 e⁻", "eV": {"ωB97M-V": 10.43, "PBE0-D3(BJ)": 10.54, "r²SCAN-D4": 10.49, "B2GP-PLYP-D3(BJ)": 10.61, "CCSD(T)": 10.64}, "agreement": "They agree on its sign, and span 0.21 eV (2% of ωB97M-V's).", "of_which_eV": {"zero-point": -0.11, "spin–orbit": 0.0}, "dissociation_energy_of_ZrF(NMe2)⁺_into_these_in_ωB97M-V_eV": 4.43}, {"dissociative ionisation": "e⁻ + ZrF(NMe2) → ZrF + NMe2⁺ (rearranged) + 2 e⁻", "eV": {"ωB97M-V": 9.42, "PBE0-D3(BJ)": 9.88, "r²SCAN-D4": 9.84, "B2GP-PLYP-D3(BJ)": 9.64, "CCSD(T)": 9.47}, "agreement": "They agree on its sign, and span 0.46 eV (5% of ωB97M-V's).", "of_which_eV": {"zero-point": 0.04, "spin–orbit": -0.03}, "dissociation_energy_of_ZrF(NMe2)⁺_into_these_in_ωB97M-V_eV": 3.42}, {"dissociative attachment": "e⁻ + ZrF(NMe2) → ZrF⁻ + NMe2", "eV": {"ωB97M-V": 2.88, "PBE0-D3(BJ)": 3.0, "r²SCAN-D4": 3.0, "B2GP-PLYP-D3(BJ)": 3.2, "CCSD(T)": 2.96}, "agreement": "They agree on its sign, and span 0.32 eV (11% of ωB97M-V's).", "of_which_eV": {"zero-point": -0.12, "spin–orbit": 0.0}, "dissociation_energy_of_ZrF(NMe2)⁻_into_these_in_ωB97M-V_eV": 3.66}, {"dissociative attachment": "e⁻ + ZrF(NMe2) → ZrF + NMe2⁻", "eV": {"ωB97M-V": 3.2, "PBE0-D3(BJ)": 3.59, "r²SCAN-D4": 3.45, "B2GP-PLYP-D3(BJ)": 3.45, "CCSD(T)": 3.23}, "agreement": "They agree on its sign, and span 0.39 eV (12% of ωB97M-V's).", "of_which_eV": {"zero-point": -0.19, "spin–orbit": -0.03}, "dissociation_energy_of_ZrF(NMe2)⁻_into_these_in_ωB97M-V_eV": 3.97}, {"ion pair": "e⁻ + ZrF(NMe2) → ZrF⁻ + NMe2⁺ (rearranged) + e⁻", "eV": {"ωB97M-V": 8.64, "PBE0-D3(BJ)": 8.88, "r²SCAN-D4": 8.99, "B2GP-PLYP-D3(BJ)": 8.93, "CCSD(T)": 8.7}, "agreement": "They agree on its sign, and span 0.35 eV (4% of ωB97M-V's).", "of_which_eV": {"zero-point": 0.03, "spin–orbit": 0.0}}]}], "notes": ["In ωB97M-V the lowest dissociative ionisation here is e⁻ + ZrF(NMe2) → ZrF + NMe2⁺ (rearranged) + 2 e⁻, at 9.42 eV. It's the lowest in the other methods too.", "Of the thresholds given, the lowest whose ion keeps its own bonds is e⁻ + ZrF(NMe2) → ZrF⁺ + NMe2 + 2 e⁻, at 10.43 eV.", "In ωB97M-V the lowest dissociative attachment here is e⁻ + ZrF(NMe2) → ZrF⁻ + NMe2, at 2.88 eV. It's the lowest in the other methods too."]}, "structures": [{"species": "ZrF(NMe2)", "spin": "triplet", "⟨S²⟩_in_ωB97M-V": 2.0, "spins_relaxed": ["singlet", "triplet"], "electronic_energies_of_other_low_spins_over_this_one_eV": {"singlet": {"ωB97M-V": -0.04, "PBE0-D3(BJ)": 0.08, "r²SCAN-D4": 0.09, "B2GP-PLYP-D3(BJ)": 0.04, "note": "This is a mixture of spins (⟨S²⟩ is 0.65 in ωB97M-V), so the pure singlet's gap may differ much."}}, "starts_relaxed": {"by the learned potential": 50, "by DFT": 2}, "in_ωB97X-D3(BJ)": {"parts": [{"part": "Zr", "count": 1, "Hirshfeld_charge_e": 0.46, "Hirshfeld_spin": 1.9}, {"part": "F", "count": 1, "distances_Å": {"Zr–F": 1.932}, "Hirshfeld_charge_e": -0.31, "Hirshfeld_spin": 0.02}, {"part": "NMe2", "count": 1, "distances_Å": {"Zr–N": 2.016}, "Hirshfeld_charge_e": -0.15, "Hirshfeld_spin": 0.08}], "angles_degrees": {"F–Zr–N": [130]}, "zero_point_energy_eV": 2.271, "atoms_Å": "Zr 0.000 0.000 0.000; F 0.608 1.515 1.034; C 0.474 0.386 -3.177; N 0.039 -0.314 -1.991; C -0.544 -1.617 -2.265; H -0.361 0.563 -3.869; H 0.899 1.354 -2.904; H 1.242 -0.183 -3.720; H -1.438 -1.547 -2.898; H -0.862 -2.106 -1.325; H 0.172 -2.298 -2.744"}}, {"species": "ZrF(NMe2)⁺", "spin": "doublet", "⟨S²⟩_in_ωB97M-V": 0.75, "spins_relaxed": ["doublet", "quartet"], "starts_relaxed": {"by the learned potential": 40, "by DFT": 4}, "in_ωB97X-D3(BJ)": {"parts": [{"part": "Zr", "count": 1, "Hirshfeld_charge_e": 1.04, "Hirshfeld_spin": 0.98}, {"part": "F", "count": 1, "distances_Å": {"Zr–F": 1.86}, "Hirshfeld_charge_e": -0.21, "Hirshfeld_spin": 0.01}, {"part": "NMe2", "count": 1, "distances_Å": {"Zr–N": 1.921}, "Hirshfeld_charge_e": 0.17, "Hirshfeld_spin": 0.01}], "angles_degrees": {"F–Zr–N": [106]}, "zero_point_energy_eV": 2.278, "atoms_Å": "Zr 0.000 0.000 0.000; F 0.839 1.660 0.000; C 0.263 -0.048 -3.160; N -0.101 -0.547 -1.838; C -0.737 -1.865 -1.811; H -0.628 0.032 -3.788; H 0.721 0.936 -3.064; H 0.975 -0.729 -3.635; H -1.682 -1.866 -2.360; H -0.989 -2.167 -0.768; H -0.074 -2.641 -2.199"}}, {"species": "ZrF(NMe2)⁻", "spin": "doublet", "⟨S²⟩_in_ωB97M-V": 0.76, "spins_relaxed": ["doublet", "quartet"], "starts_relaxed": {"by the learned potential": 40, "by DFT": 4}, "in_ωB97X-D3(BJ)": {"parts": [{"part": "Zr", "count": 1, "Hirshfeld_charge_e": -0.23, "Hirshfeld_spin": 0.98}, {"part": "F", "count": 1, "distances_Å": {"Zr–F": 1.966}, "Hirshfeld_charge_e": -0.36, "Hirshfeld_spin": 0.01}, {"part": "NMe2", "count": 1, "distances_Å": {"Zr–N": 2.072}, "Hirshfeld_charge_e": -0.41, "Hirshfeld_spin": 0.01}], "angles_degrees": {"F–Zr–N": [135]}, "zero_point_energy_eV": 2.234, "atoms_Å": "Zr 0.000 0.000 0.000; F 0.402 1.445 -1.271; C -3.037 -0.162 1.084; N -1.684 -0.638 1.025; C -1.473 -1.800 1.856; H -3.153 0.718 0.444; H -3.761 -0.924 0.742; H -3.333 0.126 2.109; H -2.108 -2.652 1.552; H -1.675 -1.595 2.922; H -0.429 -2.139 1.787"}}], "notes_on_the_results": {"doubts": ["The methods disagree on the spin of ZrF(NMe2): the singlet is lower in ωB97M-V, by up to 0.04 eV. The relaxed ZrF(NMe2) is taken as the triplet in every method.", "The methods disagree on the spin of Zr(NMe2): the quartet is lower in r²SCAN-D4, by up to 0.06 eV. The relaxed Zr(NMe2) is taken as the doublet in every method.", "In the reference determinant of B2GP-PLYP-D3(BJ), Zr(NMe2)⁻ is a mixture of spins (⟨S²⟩ is 2.20, against 2.00 for a pure triplet), which makes B2GP-PLYP-D3(BJ) less sure.", "The methods disagree on the spin of ZrF: the quartet is lower in PBE0-D3(BJ) and r²SCAN-D4, by up to 0.18 eV. The relaxed ZrF is taken as the doublet in every method.", "In the reference determinant of B2GP-PLYP-D3(BJ), ZrF is a mixture of spins (⟨S²⟩ is 0.92, against 0.75 for a pure doublet), which makes B2GP-PLYP-D3(BJ) less sure.", "In the reference determinant of B2GP-PLYP-D3(BJ), ZrF⁻ is a mixture of spins (⟨S²⟩ is 2.21, against 2.00 for a pure triplet), which makes B2GP-PLYP-D3(BJ) less sure."]}, "run_times": ["search over shapes, conformers and spins, with the learned potential OrbMol-v2 (11 atoms): 35 s on 4 vCPUs (AMD EPYC).", "ωB97X-D3(BJ) relaxations of a neutral species, with its vibrations, and its single points in four functionals and with spin–orbit coupling, and its ions at that structure, its Hartree–Fock orbitals and its dipole in small fields, in PySCF (11 atoms): 1,091 s on 8 vCPUs (Intel Xeon).", "CCSD(T) in a quadruple-zeta basis, in PySCF, 6 runs (11 atoms): 837 to 4,055 s each on 16 vCPUs (AMD EPYC, Intel Xeon).", "search over the ions' shapes, conformers and spins, with the learned potential OrbMol-v2, 3 runs (9 to 11 atoms): 29 to 78 s each on 4 vCPUs (AMD EPYC).", "ωB97X-D3(BJ) relaxations of a cation, with its vibrations, and its single points in four functionals and with spin–orbit coupling, in PySCF (11 atoms): 747 s on 8 vCPUs (AMD EPYC).", "ωB97X-D3(BJ) relaxations of an anion, with its vibrations, and its single points in four functionals and with spin–orbit coupling, in PySCF (11 atoms): 1,381 s on 8 vCPUs (Intel Xeon).", "ωB97X-D3(BJ) relaxations of a neutral species, with its vibrations, and its single points in four functionals and with spin–orbit coupling, and its ions at that structure, its Hartree–Fock orbitals and its dipole in small fields, in PySCF, 4 runs (1 to 10 atoms): 14 to 2,274 s each on 4 vCPUs (AMD EPYC, Intel Xeon).", "CCSD(T) in a quadruple-zeta basis, in PySCF, 6 runs (10 atoms): 379 to 1,336 s each on 8 vCPUs (AMD EPYC, Intel Xeon).", "ωB97X-D3(BJ) relaxations of a cation, with its vibrations, and its single points in four functionals and with spin–orbit coupling, in PySCF, 4 runs (1 to 10 atoms): 10 to 1,195 s each on 4 vCPUs (AMD EPYC, Intel Xeon).", "ωB97X-D3(BJ) relaxations of an anion, with its vibrations, and its single points in four functionals and with spin–orbit coupling, in PySCF, 4 runs (1 to 10 atoms): 13 to 1,957 s each on 4 vCPUs (AMD EPYC, Intel Xeon).", "CCSD(T) in a quadruple-zeta basis, in PySCF, 9 runs (1 to 9 atoms): 7 to 250 s each on 4 vCPUs (AMD EPYC, Intel Xeon)."]}